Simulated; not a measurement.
{"formula": "CsRbGeSe2S", "space_group": "C2/m", "property": "electric field gradients and quadrupole couplings", "method": {"name": "r²SCAN+rVV10", "program": "dft", "known_error": "In our tests on 74 crystals, 83 quadrupole couplings of various elements lay typically 10% from the measured ones, and within 25% four times in five, though small ones can be far off."}, "notes": ["The gradients are for atoms at rest. Vzz is the tensor's principal value of largest size. A coupling is the size of eQVzz/h, for the isotope's tabulated quadrupole moment Q (Stone, IAEA, INDC(NDS)-0833, 2021). A site's number counts its element's sites in the structure's order.", "The remaining notes are on the crystal's structure and ground state.", "The gap in r²SCAN+rVV10 is typically 20 to 30% too narrow, by our tests."], "caution": "Some of these results are doubtful; see the notes after them.", "structure": {"cell": {"a": 14.084, "b": 7.149, "c": 10.221, "beta": 127.2}, "sites": [["Cs", "4i", 0.2087, 0, 0.8248], ["Rb", "4i", 0.4188, 0, 0.6478], ["Ge", "4i", 0.1171, 0, 0.1833], ["Se", "4i", 0.1107, 0, 0.4019], ["Se", "4i", 0.3028, 0, 0.2431], ["S", "4g", 0, 0.2354, 0]], "relaxed_in": "r²SCAN+rVV10", "starting_structure": "a calculated one from the Open Quantum Materials Database"}, "values": {"sites": {"Cs": {"Vzz_1e21_V_per_m2": 5.19, "asymmetry": 0.6, "isotope": "133Cs", "quadrupole_coupling_size_MHz": 0.43, "highest_NQR_line_MHz": 0.089}, "Rb": {"Vzz_1e21_V_per_m2": 2.77, "asymmetry": 0.01, "Vzz_axis": "at 34° to its shortest bond (to Se)", "isotope": "87Rb", "quadrupole_coupling_size_MHz": 8.94, "highest_NQR_line_MHz": 4.47}, "Ge": {"Vzz_1e21_V_per_m2": -8.03, "asymmetry": 0.83, "isotope": "73Ge", "quadrupole_coupling_size_MHz": 38.1, "highest_NQR_line_MHz": 5.98}, "Se1": {"Vzz_1e21_V_per_m2": 40.4, "asymmetry": 0.12}, "Se2": {"Vzz_1e21_V_per_m2": 39.2, "asymmetry": 0.09}, "S": {"Vzz_1e21_V_per_m2": -14.6, "asymmetry": 0.52, "isotope": "33S", "quadrupole_coupling_size_MHz": 24.5, "highest_NQR_line_MHz": 12.8}}}, "ground_state": {"method": "r²SCAN+rVV10", "program": "dft", "energy_above_hull_meV_per_atom": 1, "magnetic_order": "none"}, "notes_on_the_results": {"notes": ["Where the asymmetry is near 1, Vzz's sign and axis say little."]}, "run_times": {"this_property": ["r²SCAN+rVV10 single point with electric field gradients (12 atoms, 108 k-points): 19 s on 16 vCPUs (Intel Xeon)."]}}